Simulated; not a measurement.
{"formula": "YSn", "space_group": "Pnma", "property": "optical response and colour of a metal", "method": {"name": "r²SCAN", "program": "dft", "known_error": "In our tests on 21 metals, its reflectance near 633 nm missed the measured one by 4 percentage points in the median, but by 19 to 28 in copper, TiN and AuAl₂, and in an earlier test by 38 in VN."}, "notes": ["The spectrum is that of independent particles, without local fields or spin–orbit coupling. The free electrons' damping isn't calculated, but taken as 0.1 eV. The transitions between bands are smeared by 0.1 eV, and their lifetimes, which would smooth peaks and dips, are left out.", "A reflectance is a flat surface's at normal incidence, and the colour is that of its mirror reflection in daylight. They and ε are means over polarisations. The film is free-standing and has that mean ε, and the sunlight is AM1.5G. The sphere is far smaller than the wavelength, and a value for a range is a mean over photon energy.", "The lowest plasmon is taken as the first energy at which ε₁ rises through zero with an ε₂ under 2, or under 5 if that zero is sharp. The strongest peak of energy loss can lie far higher. Over 8 eV ε₁ often grazes zero, so the plasmon can be many eV wide, and another zero could have counted. Its energy hasn't been tested against measurement."], "structure": {"cell": {"a": 8.413, "b": 4.262, "c": 6.139}, "sites": [["Y", "4c", 0.1815, 0.25, 0.1243], ["Sn", "4c", 0.0451, 0.25, 0.6564]], "relaxed_in": "r²SCAN", "starting_structure": "a guess, made by putting other elements into a known structure and scaling its cell"}, "values": {"unscreened_plasma_energy_of_free_electrons_eV": 3.41, "least_unscreened_plasma_energy_over_polarisations_eV": 1.89, "polarisation_of_plasmon_and_onset": "along b", "lowest_plasmon_eV": 13.63, "interband_onset_eV": null, "reflectance_percent": {"450 nm": 46, "550 nm": 45, "633 nm": 45, "650 nm": 45}, "permittivity_at_633_nm": {"ε1": 8.0, "ε2": 16}, "interband_ε2": {"0.5 eV": 17, "0.75 eV": 28, "1 eV": 24, "1.25 eV": 13, "1.5 eV": 12, "2 eV": 16, "3 eV": 15, "5 eV": 9.3}, "colour_CIELAB": {"L*": 73, "a*": 2, "b*": -1, "C*": 2}, "sunlight_absorbed_by_an_opaque_piece_percent": 51, "daylight_through_a_10_nm_film_percent": 28, "width_of_hyperbolic_range_eV": 0.26, "absorption_of_a_small_sphere_in_water_um2_per_um3": {"400 to 700 nm": 13, "700 to 1350 nm": 7.2}, "mean_interband_ε2_from_800_to_2500_nm": 20}, "ground_state": {"method": "r²SCAN", "program": "dft", "energy_above_hull_meV_per_atom": 13, "magnetic_order": "none"}, "notes_on_the_results": {"notes": ["The free electrons' plasma energy is 3.41 eV (1.9 along a, 5.0 along b and 2.4 along c). The plasmon is given for light polarised along b, where the crystal conducts best. That polarisation's ε₁ first rises through zero at 1.42 eV, but with an ε₂ of 8.5 that is too damped to count as a plasmon. The lowest zero that is sharp, or has little loss, is the plasmon at 13.63 eV.", "Up to 8 eV, the mean ε₂ of the transitions between bands has local peaks of 33 at 0.8 eV and 17 at 2.0 eV. For light polarised along b, the ε₂ of the transitions between bands is already over 1 at 0.3 eV, the lowest energy that is looked at, so no onset is given. A clear window, in which it stays under 1 just above the plasmon, is looked for only where the plasmon lies under 5 eV.", "At 633 nm, depending on the polarisation, it reflects 45% along a, 47% along b and 44% along c, a contrast of 3 points.", "Between 0.5 and 5 eV, a small sphere of it in water absorbs with its most prominent peak at 1.37 eV, where its cross-section for each volume is 10 μm² per μm³ and ε is −1.6 + 9.2i for the polarisation that absorbs most. By 5 eV that cross-section has risen further, to 56. The sphere's plasmon needs ε₁ near −3.5 and a small ε₂.", "From 0.45 eV to 0.71 eV the crystal is hyperbolic: ε₁ is negative for one polarisation and positive for another, and in both larger in size than ε₂. The loss matters least at 0.59 eV, where ε is 25 + 22i along a, −54 + 27i along b and 33 + 25i along c. Its lower end is set by the positive ε₁, and just beyond it ε is 18 + 19i along a. Its upper end is set by the positive ε₁, and just beyond it ε is 40 + 40i along c.", "The remaining notes are on the crystal's structure and ground state.", "The crystal lies 13 meV per atom above another structure of this formula, one built by analogy in space group Cmcm."]}, "run_times": {"this_property": ["r²SCAN single point with independent-particle optics (8 atoms, 280 k-points, 140-point k-mesh for the optics, 133 bands, k·p interpolation between the k-points): 80 s on 4 vCPUs (AMD EPYC)."]}}